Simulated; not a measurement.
{"formula": "C12H17NS2", "space_group": "P2_1", "property": "spin–orbit splittings at the band edges", "method": {"name": "r²SCAN with spin–orbit coupling", "program": "dft", "known_error": "In our tests on 11 semiconductors with no atom heavier than tellurium, r²SCAN's split-off energies were typically 5% under the measured ones (in Carrier and Wei, arXiv:cond-mat/0403409), while its gaps are usually too narrow, and its spin splittings have had only one test against measurement (Sakano et al., arXiv:1205.3005)."}, "notes": ["The bands, and so the gap, were made self-consistent with spin–orbit coupling, with no atom moved.", "Coordinates of k are in the reciprocal axes of the conventional cell.", "The remaining notes are on the crystal's structure and ground state.", "In a crystal of molecules, the gap in r²SCAN+rVV10 was typically 35 to 45% narrower than by G₀W₀ in our tests."], "values": {"r²SCAN_gap_without_the_coupling_eV": 3.02, "r²SCAN_gap_with_the_coupling_eV": 3.02, "valence_top_at": "zone-boundary point k = (0.5, 0, −0.5)", "conduction_bottom_at": "zone-boundary point k = (0.5, 0, −0.5)", "valence_spin_splitting_meV": 0, "valence_spin_splitting_coefficient_α_eV_Å": "under 0.05", "conduction_spin_splitting_meV": 0, "conduction_spin_splitting_coefficient_α_eV_Å": "under 0.05"}, "structure": {"cell": {"a": 8.618, "b": 5.507, "c": 12.647, "beta": 106.24}, "sites": [["C", "2a", 0.0097, 0, 0.3556], ["C", "2a", 0.0046, 0.3124, 0.7364], ["C", "2a", 0.1479, 0.4546, 0.9596], ["C", "2a", 0.2373, 0.4011, 0.5932], ["C", "2a", 0.2522, 0.7902, 0.8625], ["C", "2a", 0.2741, 0.5633, 0.9133], ["C", "2a", 0.3184, 0.6114, 0.5503], ["C", "2a", 0.3573, 0.8708, 0.8046], ["C", "2a", 0.4112, 0.4294, 0.9123], ["C", "2a", 0.4182, 0.3004, 0.2814], ["C", "2a", 0.4827, 0.0112, 0.1447], ["C", "2a", 0.4881, 0.7295, 0.797], ["H", "2a", 0.0121, 0.2552, 0.5275], ["H", "2a", 0.0495, 0.6686, 0.6795], ["H", "2a", 0.073, 0.656, 0.2944], ["H", "2a", 0.1376, 0.0426, 0.3923], ["H", "2a", 0.1284, 0.2465, 0.7659], ["H", "2a", 0.1228, 0.567, 0.0244], ["H", "2a", 0.1466, 0.897, 0.8635], ["H", "2a", 0.1854, 0.2749, 0.9939], ["H", "2a", 0.2752, 0.2321, 0.5624], ["H", "2a", 0.2839, 0.3973, 0.683], ["H", "2a", 0.2795, 0.7869, 0.5744], ["H", "2a", 0.2876, 0.6075, 0.4604], ["H", "2a", 0.2878, 0.2809, 0.245], ["H", "2a", 0.3361, 0.0428, 0.7613], ["H", "2a", 0.3809, 0.8988, 0.1485], ["H", "2a", 0.4324, 0.2557, 0.954], ["H", "2a", 0.4446, 0.4876, 0.3097], ["N", "2a", 0.0604, 0.419, 0.5579], ["S", "2a", 0.0495, 0.932, 0.1441], ["S", "2a", 0.4618, 0.097, 0.4013]], "relaxed_in": "r²SCAN+rVV10", "starting_structure": "a measured one from the Crystallography Open Database"}, "ground_state": {"method": "r²SCAN+rVV10", "program": "dft", "energy_above_hull_meV_per_atom": 135, "magnetic_order": "none"}, "notes_on_the_results": {"notes": ["Without the coupling, neither edge is a threefold level that lies clear of the other bands, so no split-off energy is given.", "Spins at the valence edge: the band's two branches lie within 1 meV of each other. Near the zone-boundary point k = (0.5, 0, −0.5) they have no splitting that is linear in k, or one with a coefficient under 0.05 eV Å. The fit gives about 0.008, which is too small to be resolved here.", "Spins at the conduction edge: the band's two branches lie within 1 meV of each other. Near the zone-boundary point k = (0.5, 0, −0.5) they have no splitting that is linear in k, or one with a coefficient under 0.05 eV Å. The fit gives about 0.005, which is too small to be resolved here."]}, "run_times": {"this_property": ["r²SCAN single point, 2 runs (64 atoms): 13 s (18 k-points) and 14 s (72 k-points) on 16 vCPUs.", "r²SCAN single point with band energies, 3 runs (64 atoms, 18 k-points): from 10 s (bands at 11 k-points) to 23 s (bands at 57 k-points) on 16 vCPUs (AMD EPYC), summing to 46 s.", "r²SCAN+SOC single point with band energies (64 atoms, 18 k-points, with a search for the band edges over many further k-points): 1.8 min on 16 vCPUs (AMD EPYC).", "Together these used 47 vCPU-minutes."]}}